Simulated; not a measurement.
{"formula": "Mn4SnTe8", "space_group": "R-3m", "property": "band gap", "method": {"name": "HSE06, without phonons or spin–orbit coupling", "program": "dft", "known_error": "In our tests HSE06 left no gap in two magnets that are measured to have one of about 1 eV or more."}, "notes": ["The calculation keeps the crystal's symmetry, so it could miss a gap that needs orbitals or charges to order, or atoms to pair.", "The remaining notes are on the crystal's structure and ground state.", "r²SCAN+rVV10 can give a metal moments that are too large, or that the real one lacks, and can choose the wrong order."], "structure": {"cell": {"a": 7.911, "c": 20.911}, "sites": [["Mn", "3a", 0, 0, 0], ["Mn", "9e", 0.5, 0, 0], ["Sn", "3b", 0, 0, 0.5], ["Te", "6c", 0, 0, 0.26], ["Te", "18h", 0.1652, 0.8348, 0.0743]], "relaxed_in": "r²SCAN+rVV10", "starting_structure": "a calculated one from the Alexandria database"}, "values": {"band_gap_eV": 0.0}, "ground_state": {"method": "r²SCAN+rVV10", "program": "dft", "energy_above_hull_meV_per_atom": 53, "band_gap_eV": 0.0, "band_gap_with_spin_orbit_eV": 0.0, "magnetic_order": "ferromagnetic"}, "notes_on_the_results": {"notes": ["It isn't counted as a half-metal in HSE06: the minority spin has a gap of 1.43 eV, but the Fermi level lies at or beyond its lower edge."]}, "run_times": {"this_property": ["HSE06 single point with band energies (13 atoms, 50 k-points, bands at 8 k-points, spin-polarised): 1.9 min on 16 vCPUs (AMD EPYC).", "HSE06 single point with band energies (13 atoms, 50 k-points, bands at 8 k-points, spin-polarised): 89 s on 32 vCPUs (AMD EPYC).", "PBEsol+U single point, 2 runs (13 atoms, 2×2×2 k-mesh, spin-polarised): 7 to 8 s each on 4 vCPUs (AMD EPYC).", "PBEsol+U search for the lowest filling of the orbitals (13 atoms, 2×2×2 k-mesh, spin-polarised, light settings): 12 s on 4 vCPUs (AMD EPYC).", "Together these used 80 vCPU-minutes."]}}